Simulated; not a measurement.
{"formula": "RhIr3Ga4", "space_group": "P4/mmm", "property": "Bader charges", "method": {"name": "r²SCAN, with Bader's analysis of the density", "program": "our DFT code", "known_error": "In our tests on over 100 crystals, our DFT code's and VASP's mean charges of an element differed by 0.01 e in the median, and by about 0.3 e at most, in perchlorates, where our DFT code's match a calculation with all the electrons."}, "notes": ["Sites are numbered by element in the order of the structure's list, and are given only where an element's atoms differ by 0.05 e or more.", "A Bader charge is not an oxidation state: in a salt it's usually smaller, and in an alloy it also counts how the atoms share the space.", "Our own script averages the atoms' charges, and gives any maximum of the density on a bond between two like atoms of a non-metal or metalloid to those atoms.", "Electrons between the atoms, as in an electride, count as an atom's unless the density has a maximum there.", "The values leave out spin–orbit coupling."], "values": {"mean_charges_e": {"Rh": -0.55, "Ir": -0.92, "Ga": 0.83}, "charges_of_unlike_sites_e": {"Ir1": -0.93, "Ir2": -0.99, "Ir3": -0.85}, "mean_basin_volumes_Å3": {"Rh": 15.7, "Ir": 18.1, "Ga": 10.0}}, "structure": {"cell": {"a": 4.279, "c": 6.02}, "sites": [["Rh", "1a", 0, 0, 0], ["Ir", "1b", 0, 0, 0.5], ["Ir", "1c", 0.5, 0.5, 0], ["Ir", "1d", 0.5, 0.5, 0.5], ["Ga", "4i", 0, 0.5, 0.2476]], "relaxed_in": "r²SCAN", "starting_structure": "a calculated one from the Alexandria database"}, "ground_state": {"method": "r²SCAN", "program": "our DFT code", "energy_above_hull_meV_per_atom": 5, "magnetic_order": "none"}, "run_times": {"this_property": ["Our DFT code, r²SCAN single point with Bader charges (8 atoms, 768 k-points): 22 s on 4 vCPUs (AMD EPYC)."]}}